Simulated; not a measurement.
{"formula": "BaGa2Br6", "space_group": "R3", "property": "refractive index and optical absorption", "method": {"name": "r²SCAN+rVV10 by independent particles, moved to HSE06's gap, without excitons, local fields, phonons or spin–orbit coupling", "program": "dft", "known_error": "In our tests on 54 crystals with direct gaps over 1.2 eV, it missed the refractive index measured below the gap by 3% on average, while Abbe numbers were about a quarter too high, and absorption near the edge was often only half the measured."}, "notes": ["Local fields would lower the index and the absorption most for light polarised perpendicular to its layers. In our tests on four layered semiconductors, that index less the one within the layers was 0.2 to 0.6 too high, so a large birefringence may be half the real one, and a small one many times too small or of the wrong sign.", "The onsets rest on HSE06's gap, which is too narrow in such halides, and leave out excitons, which lower a real edge and so take back part of that error. In our tests on five, that gap lay from 1.5 eV under the measured edge of absorption to 0.3 above it.", "Coordinates of k are in the reciprocal axes of the conventional cell.", "The remaining notes are on the crystal's structure and ground state.", "The gap of a halide in r²SCAN+rVV10 is typically 25 to 35% too narrow, by our tests."], "caution": "The crystal's structure or ground state is in some doubt; see the notes after the results.", "values": {"refractive_index_at_long_wavelengths": 1.87, "electronic_permittivity": 3.49, "refractive_index_at_589_nm": 1.92, "birefringence_at_long_wavelengths": 0.012, "birefringence_at_589_nm": 0.001, "abbe_number": 23, "onset_of_direct_absorption_at_1_per_μm_eV": 4.22, "onset_above_band_gap_eV": 0.01, "onset_of_direct_absorption_at_10_per_μm_eV": 4.44, "direct_absorption_at_589_nm_per_μm": 0, "efficiency_of_an_ideal_solar_cell_0.5_μm_thick_by_direct_absorption_percent": 0.0}, "structure": {"cell": {"a": 7.038, "c": 22.167}, "sites": [["Ba", "3a", 0, 0, 0], ["Ga", "3a", 0, 0, 0.2774], ["Ga", "3a", 0, 0, 0.3858], ["Br", "9b", 0.0087, 0.3618, 0.093], ["Br", "9b", 0.0159, 0.6613, 0.9033]], "relaxed_in": "r²SCAN+rVV10", "starting_structure": "a calculated one from the Open Quantum Materials Database"}, "ground_state": {"method": "r²SCAN+rVV10", "program": "dft", "energy_above_hull_meV_per_atom": 36, "magnetic_order": "none"}, "notes_on_the_results": {"notes": ["Every transition is moved up by 0.61 eV, which makes the least direct gap 4.22 eV, as in HSE06. That is also its band gap, to within 0.02 eV.", "The transition across r²SCAN+rVV10's least direct gap, at the zone-boundary point k = (0, 0, 1.5), is allowed: its Kane energy 2|p|²/m is 1.51 eV, as a mean over polarisations (0.00 across c and 4.5 along c).", "Some polarisation reaches 1 per μm at 4.22 eV, and at 4.96 eV all of them do, a spread of 0.75 eV. By axis, it is first reached at 4.96 eV across c and 4.22 eV along c.", "Up to 11 eV, the mean ε₂, smoothed by 0.1 eV, has 5 peaks, of which the lowest in energy and the most prominent are 2.5 at 4.6 eV, 4.7 at 6.3 eV, 5.6 at 7.2 eV and 4.9 at 8.2 eV.", "The remaining notes are on the crystal's structure and ground state.", "The crystal's relaxation moved far from the starting structure."]}, "run_times": {"this_property": ["HSE06 single point with band energies (9 atoms, 25 k-points, bands at 5 k-points): 16 s on 16 vCPUs (AMD EPYC).", "r²SCAN+rVV10 single point with independent-particle optics (9 atoms, 4×4×4 k-mesh, 99 bands, k·p interpolation between the k-points): 66 s on 4 vCPUs (Intel Xeon).", "r²SCAN+rVV10 single point with independent-particle optics (9 atoms, 4×4×4 k-mesh, 1 k-point for the optics, 31 empty bands): 63 s on 4 vCPUs (Intel Xeon).", "Together these used 13 vCPU-minutes."]}}